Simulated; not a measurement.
{"material": "Al0.75Sc0.25N with La on 16.7% of the cation sites, as a (0001) film at +2% biaxial strain", "wanted": "its permittivity, stiffness and piezoelectric constants", "series": ["Wurtzites with 8 La on cation sites, in a cell of 48 formula units, as a film at +2% strain: the host changes", "Al0.75Sc0.25N with 8 X on cation sites, in a cell of 48 formula units, as a film at +2% strain: the element X changes", "Al0.75Sc0.25N with n La on cation sites, in a cell of 48 formula units, as a film at +2% strain: the number n changes", "Al0.75Sc0.25N with 8 La on cation sites, in a cell of 48 formula units, as a film: the strain changes"], "method": "Plane-wave PAW DFT in our DFT code, at 0 K, in a neutral periodic cell of 48 formula units, Al28Sc12La8N48, with a smooth cutoff centred at 570 eV (510 in HSE06). Structures were searched with the learned potential PET-MAD, and relaxed on the forces of r²SCAN+rVV10. The cations are in one fixed quasi-random arrangement. The film is a bulk cell with no surfaces, whose plane is held at this strain from the same composition's stress-free wurtzite phase (positive is tensile). Its height is free. Values in r²SCAN, PBEsol and LDA are each relaxed again in that functional, on its own lattice. Gaps are between the last filled and the first empty level on four k-points that include Γ, after a search for lower electronic states, and HSE06's are on the r²SCAN+rVV10 structures. Optical permittivities and Born charges are by perturbation theory, on k-points that our DFT code refines. The ions' harmonic response, the stiffness and the Berry phases are by finite differences on the k-point (¼, ¼, ¼).", "definitions": "Permittivities are relative and at fixed strain, stiffnesses are at fixed field, and piezoelectric constants are the proper ones. All are those of one domain, with no part from moving walls, hopping defects or a change of phase. Axis 3 is c, from a cation to the anion that it bonds along c, and the tensors are averaged about it. d33f = e33/C33 and e31f = e31 − e33·C13/C33 are a clamped film's, kt² = e33²/(e33² + ε₀·ε33·C33), and the sound speed is the longitudinal one at open circuit. Stiffnesses are the slopes of the stress in the strained state, and C13 is that of σ3. The effective polar frequency is that at which one vibration with all the Born charges' strength would give the ions' part of the permittivity. The shifts are means along axis 3, for a field or a strain along it, and linearity is tested only there. Coordinations are Hoppe's effective ones.", "known_errors": ["Mean errors of r²SCAN+rVV10 against measurements at room temperature, with marks that were set beforehand: undoped wurtzites' stiffness, 5% on 15 values (mark 10%); undoped wurtzites' piezoelectric constants, 17% on 6 values (mark 20%); undoped wurtzites' static permittivity, 8% on 5 values (mark 15%); AlScN's stiffness, 5% on 14 values (mark 10%) and 8% on 6 changes with doping (mark 50%); AlScN's piezoelectric constants e, 10% on 11 values (mark 20%) and 22% on 2 changes with doping (mark 50%); AlScN's piezoelectric constants d, 13% on 7 values (mark 30%); d33 in wurtzite alloys other than AlScN, 57% on 4 values (mark 30%), which misses; their gain in d33, 37% on 6 changes with doping (mark 50%); AlN alloys' coupling, 36% on 7 values (mark 30%) and 65% on 2 changes with doping (mark 50%), which misses; AlN alloys' sound speed, 6% on 5 values (mark 7%) and 20% on 3 changes with doping (mark 50%); AlN alloys' static permittivity, 19% on 8 values (mark 20%); wurtzites' optical permittivity, 12% on 11 values (mark 10%) and 37% on 5 changes with doping (mark 50%), which misses.", "For AlN and its alloys alone, the sizes were off by these amounts: static permittivity −35 to +15% (9 values); constants e −13 to +24% (14 values); constants d −22 to +28% (9 values); coupling −4 to +94% (7 values); stiffness −16 to +14% (19 values); optical permittivity −6 to −3% (3 values).", "Most alloys' measured values are films' or resonators', and laboratories differ by up to about half, so that error may not all be the method's. Strained films, GaN's piezoelectric constants and hosts other than AlN, GaN and ZnO weren't checked against measurements.", "Against denser k-meshes, in three alloys, the semilocal permittivities, stiffnesses and e33 moved by 0.2% at most, and the shears' e by under 2%.", "In 8 polar cells VASP, along our DFT code's patterns of shifts, differed on average by 12.6% in the ions' part of ε33, 1.2% in e33 and 0.3% in C33.", "In 12 nitride alloys, the standard deviation between two or three quasi-random arrangements was 0 to 8% in e33, 1 to 12% in d33f and 0 to 5% in ε33."], "phases": {"wurtzite": {"static_permittivity_33": {"r²SCAN+rVV10": 17.1, "r²SCAN": 17.28, "PBEsol": 18.4, "LDA": 18.15}, "static_permittivity_11": {"r²SCAN+rVV10": 13.23, "r²SCAN": 13.41, "PBEsol": 13.79, "LDA": 13.6}, "optical_permittivity_33": {"r²SCAN+rVV10": 5.81, "r²SCAN": 5.77, "PBEsol": 6.44, "LDA": 6.4}, "optical_permittivity_11": {"r²SCAN+rVV10": 5.7, "r²SCAN": 5.66, "PBEsol": 6.26, "LDA": 6.25}, "e33_C_per_m2": {"r²SCAN+rVV10": 2.52, "r²SCAN": 2.45, "PBEsol": 2.79, "LDA": 2.95}, "e31_C_per_m2": {"r²SCAN+rVV10": -0.57, "r²SCAN": -0.53, "PBEsol": -0.63, "LDA": -0.67}, "e15_C_per_m2": {"r²SCAN+rVV10": -0.42, "r²SCAN": -0.38, "PBEsol": -0.42, "LDA": -0.47}, "d33f_pm_per_V": {"r²SCAN+rVV10": 13.62, "r²SCAN": 13.2, "PBEsol": 17.28, "LDA": 17.95}, "e31f_C_per_m2": {"r²SCAN+rVV10": -2.08, "r²SCAN": -1.96, "PBEsol": -2.54, "LDA": -2.78}, "thickness_coupling_kt2_percent": {"r²SCAN+rVV10": 18.5, "r²SCAN": 17.4, "PBEsol": 22.8, "LDA": 24.8}, "C33_GPa": {"r²SCAN+rVV10": 185, "r²SCAN": 185, "PBEsol": 161, "LDA": 165}, "C11_GPa": {"r²SCAN+rVV10": 207, "r²SCAN": 205, "PBEsol": 201, "LDA": 209}, "C12_GPa": {"r²SCAN+rVV10": 118, "r²SCAN": 113, "PBEsol": 117, "LDA": 125}, "C13_GPa": {"r²SCAN+rVV10": 111, "r²SCAN": 108, "PBEsol": 111, "LDA": 117}, "C44_GPa": {"r²SCAN+rVV10": 75, "r²SCAN": 76, "PBEsol": 72, "LDA": 74}, "sound_speed_along_c_km_per_s": {"r²SCAN+rVV10": 7.43, "r²SCAN": 7.42, "PBEsol": 7.12, "LDA": 7.19}, "gap_eV": {"r²SCAN+rVV10": 2.5, "r²SCAN": 2.54, "PBEsol": 2.09, "LDA": 2.12, "HSE06": 3.28}, "lattice_constants_A": {"r²SCAN+rVV10": [3.431, 5.092], "r²SCAN": [3.437, 5.108], "PBEsol": [3.435, 5.054], "LDA": [3.407, 5.005]}, "what_explains_them_in_r²SCAN+rVV10": {"c_over_a": 1.484, "mean_u": 0.4029, "least_and_most_buckling_of_a_column_A": [0.17, 0.69], "volume_per_cation_site_A3": 25.96, "density_g_per_cm3": 4.103, "by_element": {"Al": {"coordination": 3.9, "bond_A": 1.934, "bader_charge_e": 2.47, "born_charge_11_33_e": [2.67, 2.76], "shift_against_N_pm_per_MV_per_cm": 0.41, "shift_against_N_pm_per_percent_of_strain": 1.27}, "La": {"coordination": 4.1, "bond_A": 2.362, "bader_charge_e": 1.81, "born_charge_11_33_e": [3.86, 3.86], "shift_against_N_pm_per_MV_per_cm": 0.54, "shift_against_N_pm_per_percent_of_strain": 1.52}, "Sc": {"coordination": 4.0, "bond_A": 2.122, "bader_charge_e": 1.89, "born_charge_11_33_e": [3.06, 3.39], "shift_against_N_pm_per_MV_per_cm": 0.65, "shift_against_N_pm_per_percent_of_strain": 2.22}, "N": {"coordination": 3.4, "bond_A": 1.986, "bader_charge_e": -2.22, "born_charge_11_33_e": [-2.97, -3.1]}}, "mean_stress_in_the_plane_GPa": 4.2, "effective_polar_frequency_11_33_per_cm": [466, 398], "ions'_part_of_the_permittivity_33": {"linear": 11.3, "between fields of ±1 MV/cm": 11.25}, "with_the_ions_clamped": {"e33_C_per_m2": -0.53, "C33_GPa": 317}, "ions'_part_of_e33_C_per_m2": {"linear": 3.05, "between strains of ±0.5%": 3.06}}}}, "changes": {"from": "Al0.75Sc0.25N with La on 16.7% of the cation sites, as a (0001) film at 0% biaxial strain", "the wurtzite phase's static permittivity along c": {"r²SCAN+rVV10": 1.06, "r²SCAN": 1.07, "PBEsol": 1.39, "LDA": 1.46, "methods_agree_on_the_sign": "yes"}, "the wurtzite phase's e33, in C/m²": {"r²SCAN+rVV10": 0.53, "r²SCAN": 0.52, "PBEsol": 0.63, "LDA": 0.68, "methods_agree_on_the_sign": "yes"}, "the wurtzite phase's d33 with its plane clamped, in pm/V": {"r²SCAN+rVV10": 4.38, "r²SCAN": 4.19, "PBEsol": 6.21, "LDA": 6.7, "methods_agree_on_the_sign": "yes"}, "the wurtzite phase's thickness coupling kt², in %": {"r²SCAN+rVV10": 7.0, "r²SCAN": 6.6, "PBEsol": 9.1, "LDA": 10.1, "methods_agree_on_the_sign": "yes"}, "the wurtzite phase's C33, in GPa": {"r²SCAN+rVV10": -30, "r²SCAN": -30, "PBEsol": -34, "LDA": -37, "methods_agree_on_the_sign": "yes"}}, "r²SCAN+rVV10_structure_of_the_wurtzite_phase": {"cell_A": [[10.293, 0.0, 0.0], [0.0, 11.885, 0.0], [0.0, 0.0, 10.184]], "fractional_positions": {"Al": "0.0031 0.0026 0.0070; 0.1630 0.2410 0.0206; 0.9912 0.1526 0.2497; 0.1703 0.4128 0.2331; 0.9954 0.9997 0.5009; 0.9968 0.1478 0.7559; 0.0037 0.4860 0.0222; 0.1633 0.9278 0.2566; 0.0139 0.5131 0.5037; 0.1614 0.7601 0.5155; 0.0000 0.6774 0.7645; 0.1576 0.9228 0.7507; 0.3490 0.1634 0.2545; 0.5012 0.4032 0.2667; 0.5163 0.2471 0.4967; 0.3372 0.4964 0.0237; 0.4946 0.7582 0.0124; 0.5001 0.9242 0.2502; 0.4838 0.7536 0.4942; 0.4887 0.9183 0.7630; 0.8479 0.2385 0.0088; 0.6684 0.1706 0.2427; 0.8346 0.2382 0.4956; 0.6748 0.1571 0.7629; 0.8296 0.7635 0.0122; 0.8331 0.9318 0.2440; 0.6556 0.4927 0.4876; 0.8469 0.9210 0.7750", "La": "0.1657 0.2492 0.4761; 0.1786 0.4204 0.7695; 0.0111 0.6739 0.2370; 0.6656 0.0160 0.5064; 0.8460 0.3986 0.7306; 0.6658 0.4888 0.9996; 0.8265 0.7520 0.4991; 0.6585 0.6752 0.7536", "Sc": "0.1690 0.7587 0.9774; 0.3200 0.9976 0.0074; 0.4920 0.2495 0.9920; 0.3344 0.9879 0.4867; 0.3292 0.1561 0.7468; 0.4945 0.4067 0.7156; 0.3333 0.6849 0.2396; 0.3362 0.5163 0.4688; 0.3338 0.6761 0.7388; 0.6671 0.9994 0.9856; 0.8388 0.3977 0.2603; 0.6522 0.6736 0.2382", "N": "0.0050 0.0008 0.1929; 0.1691 0.2385 0.2131; 0.9746 0.1497 0.4335; 0.1598 0.4405 0.4307; 0.9974 0.9955 0.6941; 0.1483 0.2283 0.7079; 0.0020 0.1603 0.9507; 0.1724 0.4124 0.0063; 0.0054 0.4803 0.2037; 0.1872 0.7872 0.1749; 0.0225 0.6679 0.4651; 0.1471 0.9152 0.4461; 0.0092 0.5326 0.6906; 0.1554 0.7633 0.7150; 0.9880 0.6561 0.9637; 0.1494 0.9297 0.9350; 0.3318 0.0057 0.2183; 0.5012 0.2501 0.1979; 0.3739 0.1580 0.4423; 0.5031 0.4021 0.4552; 0.3276 0.9875 0.7024; 0.5203 0.2263 0.6889; 0.3168 0.1676 0.9550; 0.4619 0.4128 0.9275; 0.3454 0.4916 0.2146; 0.4940 0.7729 0.1941; 0.3182 0.6949 0.4512; 0.4975 0.9005 0.4316; 0.3461 0.5158 0.6703; 0.4850 0.7780 0.6798; 0.3479 0.6566 0.9615; 0.4848 0.9066 0.9475; 0.6605 0.0093 0.2057; 0.8377 0.2266 0.1919; 0.6744 0.2006 0.4238; 0.8494 0.4124 0.4698; 0.6665 0.9912 0.7524; 0.8327 0.2013 0.6795; 0.6825 0.1802 0.9459; 0.8665 0.3945 0.9705; 0.6589 0.4841 0.2270; 0.8171 0.7760 0.2021; 0.6219 0.6497 0.4483; 0.8507 0.9306 0.4273; 0.6586 0.4902 0.6781; 0.8557 0.7694 0.7319; 0.6634 0.6912 0.9911; 0.8505 0.9195 0.9616"}}, "run_times": ["one phase's search with PET-MAD, and its r²SCAN+rVV10 relaxations in our DFT code, 2 runs (96 atoms): 244 to 362 s each on 4 vCPUs (AMD EPYC).", "one phase's r²SCAN+rVV10 relaxations in our DFT code as a clamped film, with starts and steps from PET-MAD (96 atoms): 204 s on 8 vCPUs (Intel Xeon).", "r²SCAN+rVV10 relaxations and responses to fields and strains, for 1 phase, in our DFT code (96 atoms): 5,913 s on 16 vCPUs (Intel Xeon).", "the phases relaxed again in r²SCAN, in our DFT code, with steps from PET-MAD (96 atoms): 72 s on 8 vCPUs (AMD EPYC).", "r²SCAN relaxations and responses to fields and strains, for 1 phase, in our DFT code (96 atoms): 1,957 s on 16 vCPUs (Intel Xeon).", "the phases relaxed again in PBEsol, in our DFT code, with steps from PET-MAD (96 atoms): 69 s on 8 vCPUs (AMD EPYC).", "PBEsol relaxations and responses to fields and strains, for 1 phase, in our DFT code (96 atoms): 1,574 s on 16 vCPUs (Intel Xeon).", "the phases relaxed again in LDA, in our DFT code, with steps from PET-MAD (96 atoms): 64 s on 8 vCPUs (AMD EPYC).", "LDA relaxations and responses to fields and strains, for 1 phase, in our DFT code (96 atoms): 1,127 s on 16 vCPUs (Intel Xeon).", "HSE06 single points in our DFT code, with a search for lower electronic states (96 atoms): 636 s on 16 vCPUs (Intel Xeon)."]}